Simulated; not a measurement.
{"formula": "NaLiCaBr4", "space_group": "Imma", "property": "spin–orbit splittings at the band edges", "method": {"name": "r²SCAN with spin–orbit coupling", "program": "dft", "known_error": "In our tests on 11 semiconductors with no atom heavier than tellurium, r²SCAN's split-off energies were typically 5% under the measured ones (in Carrier and Wei, arXiv:cond-mat/0403409), while its gaps are usually too narrow, and its spin splittings have had only one test against measurement (Sakano et al., arXiv:1205.3005)."}, "notes": ["The bands, and so the gap, were made self-consistent with spin–orbit coupling, with no atom moved.", "The crystal has an inversion, which with time reversal keeps every level twofold, so no band's spins are split.", "The remaining notes are on the crystal's structure and ground state.", "The gap of a halide in r²SCAN+rVV10 is typically 25 to 35% too narrow, by our tests."], "structure": {"cell": {"a": 8.132, "b": 8.394, "c": 11.669}, "sites": [["Na", "4c", 0.25, 0.25, 0.25], ["Li", "4e", 0, 0.25, 0.6393], ["Ca", "4a", 0, 0, 0], ["Br", "8h", 0, 0.0036, 0.2451], ["Br", "8i", 0.2466, 0.25, 0.9985]], "relaxed_in": "r²SCAN+rVV10", "starting_structure": "a calculated one from the Alexandria database"}, "values": {"r²SCAN_gap_without_the_coupling_eV": 5.24, "r²SCAN_gap_with_the_coupling_eV": 5.13, "valence_top_at": "Γ", "conduction_bottom_at": "Γ", "valence_spin_splitting_meV": 0, "valence_spin_splitting_coefficient_α_eV_Å": 0, "conduction_spin_splitting_meV": 0, "conduction_spin_splitting_coefficient_α_eV_Å": 0}, "ground_state": {"method": "r²SCAN+rVV10", "program": "dft", "energy_above_hull_meV_per_atom": 12, "magnetic_order": "none"}, "notes_on_the_results": {"notes": ["Without the coupling, neither edge is a threefold level that lies clear of the other bands, so no split-off energy is given."]}, "run_times": {"this_property": ["r²SCAN single point, 2 runs (14 atoms): 12 s (3×3×3 k-mesh) and 21 s (5×5×5 k-mesh) on 4 vCPUs (Intel Xeon).", "r²SCAN single point with band energies (14 atoms, 3×3×3 k-mesh, bands at 55 k-points): 8 s on 16 vCPUs (Intel Xeon).", "r²SCAN single point with band energies (14 atoms, 3×3×3 k-mesh, bands at 4 k-points): 11 s on 4 vCPUs (Intel Xeon).", "r²SCAN+SOC single point with band energies (14 atoms, 3×3×3 k-mesh, with a search for the band edges over many further k-points): 11 s on 16 vCPUs (Intel Xeon).", "Together these used 8.0 vCPU-minutes."]}}